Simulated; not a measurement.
{"formula": "C13H9ClN2O2S", "space_group": "P-1", "property": "effective masses", "method": {"name": "r²SCAN+rVV10 without spin–orbit coupling or phonons, as the bare bands' conductivity masses, averaged over each edge's carriers at 300 K", "program": "The DFT code and BoltzTraP2 26.3.1"}, "notes": ["A carrier's mass is the harmonic mean over directions.", "The distance to the next band is the least at one k-point, among the states within 0.1 eV of the edge.", "Values are capped at 50 mₑ. A heavier mass is only rough, and the interpolation's noise can make it far too light.", "Coordinates of k are in the reciprocal axes of the conventional cell.", "The remaining notes are on the crystal's structure and ground state.", "In a crystal of molecules, the gap in r²SCAN+rVV10 was typically 35 to 45% narrower than by G₀W₀ in our tests."], "caution": "Some of these results are doubtful; see the notes after them.", "structure": {"cell": {"a": 7.173, "b": 7.594, "c": 11.052, "alpha": 95.17, "beta": 99.03, "gamma": 96.93}, "sites": [["C", "2i", -0.0015, 0.371, 0.1503], ["C", "2i", 0.0417, 0.2133, 0.9581], ["C", "2i", 0.0725, 0.7419, 0.9566], ["C", "2i", 0.1914, 0.4427, 0.1729], ["C", "2i", 0.2324, 0.2863, 0.9824], ["C", "2i", 0.2562, 0.1312, 0.3894], ["C", "2i", 0.3091, 0.4006, 0.0883], ["C", "2i", 0.3362, 0.2172, 0.5045], ["C", "2i", 0.349, 0.7421, 0.5469], ["C", "2i", 0.3789, 0.1099, 0.3046], ["C", "2i", 0.4273, 0.8275, 0.6639], ["C", "2i", 0.4323, 0.6282, 0.3347], ["C", "2i", 0.4705, 0.7192, 0.4623], ["H", "2i", 0.0157, 0.8747, 0.1253], ["H", "2i", 0.094, 0.5952, 0.785], ["H", "2i", 0.1055, 0.0816, 0.3659], ["H", "2i", 0.1517, 0.5721, 0.336], ["H", "2i", 0.1981, 0.6935, 0.5245], ["H", "2i", 0.323, 0.2541, 0.9162], ["H", "2i", 0.3232, 0.0452, 0.2123], ["H", "2i", 0.3358, 0.8465, 0.7316], ["H", "2i", 0.4579, 0.4548, 0.1055], ["O", "2i", 0.0923, 0.3953, 0.6043], ["O", "2i", 0.1554, 0.115, 0.685], ["N", "2i", 0.2553, 0.5527, 0.2848], ["N", "2i", 0.4197, 0.3752, 0.722], ["S", "2i", 0.2279, 0.2714, 0.6329], ["Cl", "2i", 0.3127, 0.8287, 0.9852]], "relaxed_in": "r²SCAN+rVV10", "starting_structure": "a measured one from the Crystallography Open Database"}, "values": {"electron_mass_mₑ": 6.4, "electron_masses_by_direction_mₑ": {"at 5° from the normal to the ac plane": 2.5, "at 4° from [101]": 15, "at 24° from a": "over 50"}, "electron_density_of_states_mass_mₑ": 8.0, "effective_density_of_conduction_states_at_300_K_per_cm3": 5.7e+20, "conduction_bottom_at": "zone-boundary point k = (0.5, 0, −0.5)", "distance_to_the_next_conduction_band_eV": 0.22, "hole_mass_mₑ": 4.3, "hole_masses_by_direction_mₑ": {"at 4° from the normal to the ac plane": 2.1, "at 3° from [101]": 4.7, "at 23° from [10−1]": "over 50"}, "hole_density_of_states_mass_mₑ": 5.4, "effective_density_of_valence_states_at_300_K_per_cm3": 3.2e+20, "valence_top_at": "zone-boundary point k = (0, 0.5, 0)", "distance_to_the_next_valence_band_eV": 0.14}, "ground_state": {"method": "r²SCAN+rVV10", "program": "dft", "energy_above_hull_meV_per_atom": 291, "magnetic_order": "none"}, "notes_on_the_results": {"notes": ["Electrons, whose edge lies at the zone-boundary point k = (0.5, 0, −0.5): 2.54 mₑ at 5° from the normal to the ac plane, 14.9 at 4° from [101] and 130 at 24° from a, with a harmonic mean of 6.40. Their density-of-states mass, with all bands and valleys, is 8.00 mₑ. At the edge's own wavevector, the next band lies 0.50 eV higher. Among the states within 0.1 eV of the edge, that vertical distance falls to about 0.22 eV.", "Holes, whose edge lies at the zone-boundary point k = (0, 0.5, 0): 2.10 mₑ at 4° from the normal to the ac plane, 4.70 at 3° from [101] and 120 at 23° from [10−1], with a harmonic mean of 4.30. Their density-of-states mass, with all bands and valleys, is 5.44 mₑ. At the edge's own wavevector, the next band lies 0.28 eV lower. Among the states within 0.1 eV of the edge, that vertical distance falls to about 0.14 eV.", "HSE06 puts the conduction bottom at Γ, so the electrons' masses may differ from these.", "The remaining notes are on the crystal's structure and ground state.", "Its volume ends 6% smaller than in the measured structure from which it began. The calculation leaves out thermal and zero-point expansion."], "on_the_method": {"known_error": "We have no test on crystals of molecules or on bands as narrow as its electrons' and holes', whose masses depend strongly on the functional, and whose real carriers often hop as small polarons."}}, "run_times": {"this_property": ["r²SCAN+rVV10 single point with band energies, 5 runs (56 atoms, 18 k-points): from 12 s (bands at 1 k-point) to 50 s (bands at 299 k-points) on 16 vCPUs, summing to 2.8 min.", "BoltzTraP2, band interpolation and Boltzmann transport (56 atoms, 4 bands, 311 irreducible k-points): 3 s on 4 vCPUs (AMD EPYC).", "Together these used 45 vCPU-minutes."]}}